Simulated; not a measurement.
{"formula": "Ca2Ga3Al4Ge", "space_group": "P-4m2", "property": "optical response and colour of a metal", "method": {"name": "r²SCAN", "program": "dft", "known_error": "In our tests on 21 metals, its reflectance near 633 nm missed the measured one by 4 percentage points in the median, but by 19 to 28 in copper, TiN and AuAl₂, and in an earlier test by 38 in VN."}, "notes": ["The spectrum is that of independent particles, without local fields or spin–orbit coupling. The free electrons' damping isn't calculated, but taken as 0.1 eV. The transitions between bands are smeared by 0.1 eV, and their lifetimes, which would smooth peaks and dips, are left out.", "A reflectance is a flat surface's at normal incidence, and the colour is that of its mirror reflection in daylight. They and ε are means over polarisations. The film is free-standing and has that mean ε, and the sunlight is AM1.5G. The sphere is far smaller than the wavelength, and a value for a range is a mean over photon energy.", "The lowest plasmon is taken as the first energy at which ε₁ rises through zero with an ε₂ under 2, or under 5 if that zero is sharp. The strongest peak of energy loss can lie far higher. Over 8 eV ε₁ often grazes zero, so the plasmon can be many eV wide, and another zero could have counted. Its energy hasn't been tested against measurement."], "structure": {"cell": {"a": 4.386, "c": 10.568}, "sites": [["Ca", "2g", 0, 0.5, 0.2453], ["Ga", "1a", 0, 0, 0], ["Ga", "2g", 0, 0.5, 0.6362], ["Al", "1c", 0.5, 0.5, 0.5], ["Al", "1d", 0, 0, 0.5], ["Al", "2g", 0, 0.5, 0.8705], ["Ge", "1b", 0.5, 0.5, 0]], "relaxed_in": "r²SCAN", "starting_structure": "a calculated one from the Alexandria database"}, "values": {"unscreened_plasma_energy_of_free_electrons_eV": 5.13, "least_unscreened_plasma_energy_over_polarisations_eV": 1.84, "polarisation_of_plasmon_and_onset": "across c", "lowest_plasmon_eV": 13.67, "interband_onset_eV": null, "reflectance_percent": {"450 nm": 62, "550 nm": 59, "633 nm": 56, "650 nm": 56}, "permittivity_at_633_nm": {"ε1": 8.6, "ε2": 28}, "interband_ε2": {"0.5 eV": 34, "0.75 eV": 18, "1 eV": 17, "1.25 eV": 18, "1.5 eV": 19, "2 eV": 29, "3 eV": 25, "5 eV": 5.2}, "colour_CIELAB": {"L*": 81, "a*": 0, "b*": -3, "C*": 3}, "sunlight_absorbed_by_an_opaque_piece_percent": 39, "daylight_through_a_10_nm_film_percent": 14, "width_of_hyperbolic_range_eV": 0.39, "absorption_of_a_small_sphere_in_water_um2_per_um3": {"400 to 700 nm": 9.3, "700 to 1350 nm": 4.6}, "mean_interband_ε2_from_800_to_2500_nm": 20}, "ground_state": {"method": "r²SCAN", "program": "dft", "energy_above_hull_meV_per_atom": 94, "magnetic_order": "none"}, "notes_on_the_results": {"notes": ["The free electrons' plasma energy is 5.13 eV (6.2 across c and 1.8 along c). The plasmon is given for light polarised across c, where the crystal conducts best. That polarisation's ε₁ first rises through zero at 1.61 eV, but with an ε₂ of 19 that is too damped to count as a plasmon. The lowest zero that is sharp, or has little loss, is the plasmon at 13.67 eV.", "Up to 8 eV, the mean ε₂ of the transitions between bands has a local peak of 31 at 2.1 eV. For light polarised across c, the ε₂ of the transitions between bands is already over 1 at 0.3 eV, the lowest energy that is looked at, so no onset is given. A clear window, in which it stays under 1 just above the plasmon, is looked for only where the plasmon lies under 5 eV.", "At 633 nm, depending on the polarisation, it reflects 54% across c and 60% along c, a contrast of 6 points.", "The absorption of a small sphere of it in water has no strong, clear peak between 0.5 and 5 eV, but rises to 72 μm² per μm³ by 5 eV. The sphere's plasmon needs ε₁ near −3.5 and a small ε₂.", "From 0.61 eV to 1.00 eV the crystal is hyperbolic: ε₁ is negative for one polarisation and positive for another, and in both larger in size than ε₂. The loss matters least at 0.76 eV, where ε is −60 + 31i across c and 20 + 10i along c. Its lower end is set by the positive ε₁, and just beyond it ε is 12 + 12i along c. Its upper end is set by the negative ε₁, and just beyond it ε is −23 + 23i across c."]}, "run_times": {"this_property": ["r²SCAN single point with independent-particle optics (10 atoms, 294 k-points, 147-point k-mesh for the optics, 113 bands, k·p interpolation between the k-points): 67 s on 4 vCPUs (AMD EPYC)."]}}